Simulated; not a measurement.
{"formula": "RbBiSiS4", "space_group": "P2_1/c", "property": "surface energy and band edges", "of": {"face": "(0 0 1)", "termination": "Rb, with S at 0.87 Å beneath it as cut"}, "method": {"name": "r²SCAN+rVV10 on a slab, with HSE06 for the band edges that are marked so", "program": "dft", "known_error": "In our tests on ten faces, ionisation energies were on average 0.4 eV off in HSE06 and 0.8 in r²SCAN, and up to 1.1 and 1.7 too low (MgO), and seven faces' affinities 0.3 and 0.4 eV off on average, and up to 0.9 and 1.2; the surface energy is untested."}, "notes": ["The cut breaks 13.8 Rb–S (3.38 to 3.52 Å) bonds per nm², for the two new faces together.", "The slab is bare and stoichiometric. A learned potential (PET-OMat) chose its cut and starting positions, from which r²SCAN+rVV10 relaxed it, with its middle held. A reconstruction may have been missed.", "The remaining notes are on the crystal's structure and ground state.", "Without spin–orbit coupling, the gap in r²SCAN+rVV10 of a compound of Pb, Bi or Po can be far wider than the real one, as it is in PbTe and Bi₂Te₃.", "With spin–orbit coupling a gap in r²SCAN+rVV10 is usually too narrow, so it needn't be nearer the real one than the gap without."], "values": {"surface_energy_J_per_m2": 0.26, "ionisation_energy_eV": 4.16, "electron_affinity_eV": 1.89, "ionisation_energy_hse06_eV": 4.46, "electron_affinity_hse06_eV": 1.75, "gap_at_face_eV": 2.27, "tensile_surface_stress_averaged_over_directions_N_per_m": 0.1, "outer_atoms_move_out_from_slab_middle_A": {"Rb": -0.19}}, "structure": {"cell": {"a": 6.47, "b": 6.731, "c": 17.745, "beta": 108.33}, "sites": [["Rb", "4e", 0.219, 0.2534, 0.4655], ["Bi", "4e", 0.2617, 0.2051, 0.2226], ["Si", "4e", 0.2971, 0.7304, 0.8412], ["S", "4e", 0.0944, 0.7555, 0.414], ["S", "4e", 0.0978, 0.685, 0.7205], ["S", "4e", 0.4775, 0.5065, 0.1351], ["S", "4e", 0.4914, 0.509, 0.3557]], "relaxed_in": "r²SCAN+rVV10", "starting_structure": "a measured one from the Crystallography Open Database", "slab": {"atoms": 56, "thickness_A": 33.7, "surface_cell": {"a": 6.47, "b": 6.73, "gamma": 90.0}}}, "ground_state": {"method": "r²SCAN+rVV10", "program": "dft", "energy_above_hull_meV_per_atom": 0, "magnetic_order": "none"}, "notes_on_the_results": {"notes": ["The values leave out spin–orbit coupling, which takes the crystal's gap from 2.27 to 1.83 eV, and can move both band edges."]}, "run_times": {"this_property": ["The learned potential PET-OMat, first guess at the structure, which DFT may not use (28 atoms): 10 s on 4 vCPUs (AMD EPYC).", "The learned potential PET-OMat, screening and relaxations of candidate slabs, 3 runs (at most 128 atoms): from 90 s (1 face) to 8.1 min (13 faces) on 16 vCPUs, summing to 11 min.", "r²SCAN+rVV10 relaxation in a fixed cell, 6 runs (cell with vacuum): from 21 s (28 atoms, 9 k-points, 5 steps) to 66 s (56 atoms, 3 k-points, 7 steps) on 16 vCPUs, summing to 4.9 min.", "r²SCAN+rVV10 single point, 11 runs: from 10 s (28 atoms, 24 k-points) to 72 s (84 atoms, 8 k-points, cell with vacuum) on 16 vCPUs, summing to 5.6 min.", "r²SCAN+rVV10 single point (28 atoms, 4 k-points, cell with vacuum): 33 s on 4 vCPUs (Intel Xeon).", "r²SCAN+rVV10 single point with band energies, 4 runs: from 10 s (28 atoms, 18 k-points, bands at 1 k-point) to 3.2 min (84 atoms, 8 k-points, bands at 17 k-points, cell with vacuum) on 16 vCPUs (Intel Xeon), summing to 6.6 min.", "r²SCAN+rVV10 single point with band energies (28 atoms, 12 k-points, bands at 1 k-point): 27 s on 4 vCPUs (Intel Xeon).", "HSE06 single point with band energies (28 atoms, 18 k-points, bands at 3 k-points): 39 s on 32 vCPUs (Intel Xeon).", "HSE06 single point, 3 runs (cell with vacuum): from 33 s (28 atoms, 4 k-points) to 1.9 min (56 atoms, 2 k-points) on 16 vCPUs (Intel Xeon), summing to 3.7 min.", "Together these used 9.0 vCPU-hours.", "These runs were for 3 cuts of its faces together."]}}